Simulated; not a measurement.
{"formula": "Ba2LaMnTe5", "space_group": "Cmc2_1", "property": "altermagnetism and spin splitting", "method": {"name": "r²SCAN+rVV10", "program": "dft", "known_error": "Its classing of a given order agreed with a second analysis for all 137 antiferromagnets in our tests, so it is as sure as the calculated order and structure."}, "notes": ["The values leave out spin–orbit coupling.", "The remaining notes are on the crystal's structure and ground state.", "Without a U, the gap in r²SCAN+rVV10 of a compound with moments on an open d shell can be several times too narrow.", "r²SCAN+rVV10 can choose the wrong magnetic order, or give one to a crystal that really has none."], "caution": "The crystal's structure or ground state is in some doubt; see the notes after the results.", "structure": {"cell": {"a": 4.728, "b": 19.282, "c": 14.367}, "sites": [["Ba", "4a", 0, 0.1274, 0], ["Ba", "4a", 0, 0.1182, 0.3399], ["La", "4a", 0, 0.183, 0.6766], ["Mn", "4a", 0, 0.4574, 0.075], ["Te", "4a", 0, 0.0162, 0.6619], ["Te", "4a", 0, 0.3159, 0.3294], ["Te", "4a", 0, 0.3225, 0.0161], ["Te", "4a", 0, 0.3432, 0.6712], ["Te", "4a", 0, 0.5111, 0.9054]], "relaxed_in": "r²SCAN+rVV10", "starting_structure": "a calculated one from the Alexandria database"}, "values": {"is_altermagnet": false, "largest_spin_moment_within_a_sphere_μB": 4.16, "best_other_order_less_best_altermagnet_meV_per_magnetic_atom": -39}, "ground_state": {"method": "r²SCAN+rVV10", "program": "dft", "energy_above_hull_meV_per_atom": 73, "magnetic_order": "antiferromagnetic"}, "notes_on_the_results": {"notes": ["In the calculated order, spins are opposed in all of the Mn–Mn pairs at 4.73 Å. The real crystal's pattern can be another.", "It isn't an altermagnet, since a translation takes one spin's atoms to the other's, which makes the two spins' bands the same at every k-point. Of the orders that were searched, the best altermagnet lies 39 meV per Mn higher. That compares the best order of each sort on the structure and k-points of the search's rougher runs, and so leaves out what each gains by relaxing.", "The remaining notes are on the crystal's structure and ground state.", "Against the structure on which the magnetic orders were first compared, the lowest one's relaxation strains the crystal by up to 1.6% and shifts atoms by up to 0.14 Å.", "The ground state's band edges weren't searched for again with spin–orbit coupling, so its gap with that may be too wide."]}}